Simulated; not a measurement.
{"formula": "TaW", "space_group": "Fd-3m", "property": "dilute substitutional solute", "of": {"solute": "Cu"}, "method": {"name": "r²SCAN supercell, relaxed in a fixed cell and corrected for its strain", "program": "dft", "known_error": "In pure non-magnetic metals, plain r²SCAN missed 22 measured heats of solution by 0.13 eV on average and up to 0.5, 32 changes of volume by 0.6 Å³ and up to 3.8, with transition metals' the worst, and 18 bindings with a vacancy by 0.07 eV and up to 0.2, and all three heats at saturation were 0.3 to 0.7 eV too high; no compound was checked."}, "notes": ["One atom of Cu took the place of one of Ta or W in a supercell of 64 atoms that repeats every 11.2 Å, and the atoms were relaxed in the fixed cell. Each of two unlike sites was calculated.", "No site between the atoms was calculated. Each relaxation kept its starting symmetry, so a lower form with less would have been missed. Zero-point motion and the entropy of vibrations are left out.", "The values leave out spin–orbit coupling."], "values": {"replaces": "Ta", "heat_of_solution_from_its_element_eV": 1.24, "chemical_potential_of_the_replaced_atom_for_that_heat_from_its_element_eV": -0.03, "heat_of_solution_at_saturation_eV": 1.24, "change_of_volume_Å3_per_solute_atom": -4.7, "strongest_binding_with_a_neighbouring_vacancy_that_is_not_rare_at_that_chemical_potential_eV": 0.0, "that_vacancy_is_of": "Ta"}, "structure": {"origin_choice": 2, "cell": {"a": 6.449}, "sites": [["Ta", "8a", 0.125, 0.125, 0.125], ["W", "8b", 0.375, 0.375, 0.375]], "relaxed_in": "r²SCAN", "starting_structure": "an ordered model of a disordered alloy, made by putting other elements into a structure from the Materials Project or the Crystallography Open Database and relaxing it with the learned potential PET-OMat"}, "ground_state": {"method": "r²SCAN", "program": "dft", "energy_above_hull_meV_per_atom": 39, "magnetic_order": "none"}, "notes_on_the_results": {"notes": ["Its heat of solution on Ta is 1.24 eV, counted from fcc Cu (space group Fm-3m). That is for the growth of the host that favours the solute most, with a chemical potential, counted from the element at 0 K, of −0.03 eV for Ta, in equilibrium with solid Ta₄W₅ (structure by analogy). It would be 1.46 eV on W, in the growth that favours each. None of the compounds of Cu that were calculated would form first in that growth, so the heat at saturation is the same. The higher that is, the less dissolves. The host lies 37 meV per atom above its competing phases, which set the chemical potentials. Its own atoms' are on average that much higher, and one element's may be several times that, which would shift the heats.", "Relaxing moves the nearest atoms: 4 Ta by 0.06 Å inwards on average; 10 W by 0.02 Å inwards on average. By the cell's stress and the host's bulk modulus, each atom of Cu would shrink the crystal by 4.7 Å³, or 28% of a mean atom's volume. For the fixed cell's strain, 0.01 eV has been taken off its energy there. The Cu has next to no moment.", "Its binding energy with a vacancy of Ta at 2.79 Å is 0.00 eV, which is too little to tell from none. There the Cu, which is on Ta, moves 0.16 Å towards the empty site. With other neighbours it is 0.47 eV for W at 3.22 Å and 0.36 eV for W at 2.79 Å. Each is counted from the solute and the vacancy in cells of their own, with every cell corrected for its strain. A lone vacancy takes 3.33 eV on Ta and 4.40 eV on W, in the growth for which the heat of solution is given. A kind that takes over 0.3 eV more than the cheapest is rare, and its binding doesn't count.", "The remaining notes are on the crystal's structure and ground state.", "The crystal lies 39 meV per atom above another structure of this formula, one from OQMD in space group Imma."]}, "run_times": {"this_property": ["Choice of a supercell: 3 s on 16 vCPUs (AMD EPYC).", "r²SCAN single point, 3 runs (4 atoms, 3,456 k-points): 7 to 9 s each on 4 vCPUs (AMD EPYC), summing to 25 s.", "r²SCAN single point, 17 runs: from 50 s (63 atoms, 3×3×3 k-mesh, spin-polarised) to 5.2 min (63 atoms, 6×6×6 k-mesh) on 16 vCPUs (AMD EPYC), summing to 33 min.", "r²SCAN relaxation in a fixed cell, 14 runs (3×3×3 k-mesh): from 32 s (64 atoms, 3 steps) to 1.7 min (63 atoms, 6 steps) on 16 vCPUs (AMD EPYC), summing to 13 min.", "Together these used 12 vCPU-hours.", "Its runs, timed or not, include those on the perfect crystal, but not any shared ones behind its elements' energies and its competing phases."]}}